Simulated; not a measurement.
{"formula": "CaCuGe2O6", "space_group": "P2_1/c", "property": "band gap and magnetic moments under pressure", "method": {"name": "r²SCAN, from cells of slightly less and more volume with the shape and atoms relaxed, at 0 K", "program": "dft", "known_error": "In our tests of r²SCAN on nine mostly stiff crystals without moments, the gap's dE/d ln V was on average 1.0 eV from the measured one and its dE/dP 7 meV per GPa, though a soft crystal's error per GPa can be many times that, and those tests say nothing of a magnet's slopes."}, "notes": ["The remaining notes are on the crystal's structure and ground state.", "r²SCAN can choose the wrong magnetic order, or give one to a crystal that really has none."], "caution": "The crystal's structure or ground state is in some doubt; see the notes after the results.", "values": {"gap_slope_with_pressure_meV_per_GPa": 15.9, "gap_slope_with_log_volume_eV": -1.7, "least_direct_gap_slope_with_log_volume_eV": -1.68, "log_moment_slope_with_log_volume": -0.09, "hydrostatic_bulk_modulus_GPa": 107}, "structure": {"cell": {"a": 10.115, "b": 9.236, "c": 5.188, "beta": 104.35}, "sites": [["Ca", "4e", 0.213, 0.0454, 0.0267], ["Cu", "4e", 0.2743, 0.661, 0.0258], ["Ge", "4e", 0.0073, 0.1488, 0.4193], ["Ge", "4e", 0.4487, 0.1507, 0.6517], ["O", "4e", 0.0608, 0.523, 0.822], ["O", "4e", 0.0999, 0.2522, 0.696], ["O", "4e", 0.1613, 0.6817, 0.2746], ["O", "4e", 0.3474, 0.0151, 0.7226], ["O", "4e", 0.3745, 0.635, 0.7589], ["O", "4e", 0.3978, 0.1912, 0.3038]], "relaxed_in": "r²SCAN", "starting_structure": "a measured one from the Crystallography Open Database"}, "ground_state": {"method": "r²SCAN", "program": "dft", "energy_above_hull_meV_per_atom": 38, "band_gap_eV": 1.57, "magnetic_order": "antiferromagnetic"}, "notes_on_the_results": {"notes": ["With 2% less and more volume (steps of 0.02 in ln V), and the shape and atoms relaxed, in the same magnetic order, the pressure changes by +2.24 and −2.04 GPa, which is a bulk modulus of 107 GPa. Each 1% of volume changes a by 0.34%, b by 0.22% and c by 0.31%, and the angles too.", "The r²SCAN gap changes by +34 meV when squeezed and by −34 meV when stretched, so dE/d ln V is −1.70 eV and dE/dP is 15.9 meV per GPa.", "The gap stays direct, so the least direct gap has nearly the same slope.", "The integral of the spin density's size, which is 0.11 μB per atom, changes by +0.18% when squeezed and by −0.19% when stretched, so d ln m/d ln V is −0.09.", "The remaining notes are on the crystal's structure and ground state.", "Without a U, the gap in r²SCAN of a compound with moments on an open d shell can be several times too narrow."]}, "run_times": {"this_property": ["r²SCAN relaxation in a fixed cell, 7 runs (80 atoms, 40 k-points, spin-polarised): from 2.1 min (4 steps) to 3.5 min (6 steps) on 16 vCPUs (AMD EPYC), summing to 18 min.", "r²SCAN single point with band energies, 3 runs (80 atoms, 40 k-points, spin-polarised): from 2.1 min (bands at 33 k-points) to 2.2 min (bands at 34 k-points) on 16 vCPUs (AMD EPYC), summing to 6.5 min.", "Together these used 6.7 vCPU-hours."]}}